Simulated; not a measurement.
{"formula": "K2CaNpSe4", "space_group": "P2/m", "property": "refractive index and optical absorption", "method": {"name": "r²SCAN+rVV10 by independent particles, moved to HSE06's gap, without excitons, local fields, phonons or spin–orbit coupling", "program": "dft", "known_error": "We have no test on magnets, and in our tests on 54 other crystals with direct gaps over 1.2 eV, it missed the refractive index measured below the gap by 3% on average."}, "notes": ["In a magnet one shift for all transitions is crude, and those within an ion's own shell, which colour many such crystals, are missing. With Np, spin–orbit coupling could lower the edge by anything from almost nothing to about 1.2 eV, and no value from this spectrum is corrected for that. If p, d or f levels of Np form a band edge, spin–orbit coupling mixes them, which can brighten a weak or forbidden transition, though not one that parity forbids, and can shrink the spread between polarisations. r²SCAN+rVV10 misplaces the f levels of Np, so the transitions from or to them are unreliable.", "Spin–orbit coupling, which is left out, splits a partly filled f shell, and may change the gap and this spectrum markedly.", "The onsets share the error of HSE06's gap. We have no test on such magnets, and in our tests on four magnetic dioxides of actinides HSE06 missed the measured gap by 0.3 eV on average.", "Coordinates of k are in the reciprocal axes of the conventional cell.", "The remaining notes are on the crystal's structure and ground state.", "A partly filled 5f shell has several states in r²SCAN, and a calculation can end in one that is up to 0.1 eV per atom above the lowest, with another gap and another ranking of the magnetic orders.", "The ground state's moments on neptunium are the spins alone, without the orbital moments that spin–orbit coupling brings. The real moments on neptunium, and their order, may be quite different, or they may vanish.", "r²SCAN puts the filled 5f levels of neptunium too high and the empty ones too low, so the real gap may be much wider than r²SCAN's.", "r²SCAN+rVV10 can choose the wrong magnetic order, or give one to a crystal that really has none."], "caution": "The crystal's structure or ground state is in some doubt; see the notes after the results.", "structure": {"cell": {"a": 7.314, "b": 4.262, "c": 7.898, "beta": 107.84}, "sites": [["K", "1a", 0, 0, 0], ["K", "1e", 0.5, 0.5, 0], ["Ca", "1f", 0, 0.5, 0.5], ["Np", "1g", 0.5, 0, 0.5], ["Se", "2m", 0.251, 0, 0.7074], ["Se", "2n", 0.2737, 0.5, 0.2922]], "relaxed_in": "r²SCAN+rVV10", "starting_structure": "a calculated one from the Alexandria database"}, "values": {"refractive_index_at_long_wavelengths": 2.24, "electronic_permittivity": 5.03, "refractive_index_at_589_nm": 2.44, "refractive_index_at_589_nm_by_polarisation": {"at 35° from c": 2.27, "along b": 2.51, "at 17° from a": 2.54}, "birefringence_at_long_wavelengths": 0.178, "birefringence_at_589_nm": 0.272, "abbe_number": null, "onset_of_direct_absorption_at_1_per_μm_eV": 2.3, "onset_above_band_gap_eV": 0.36, "onset_of_direct_absorption_at_10_per_μm_eV": 2.87, "direct_absorption_at_589_nm_per_μm": 0, "efficiency_of_an_ideal_solar_cell_0.5_μm_thick_by_direct_absorption_percent": 13.9}, "ground_state": {"method": "r²SCAN+rVV10", "program": "dft", "energy_above_hull_meV_per_atom": 0, "magnetic_order": "ferromagnetic", "kind_of_order_is_decided_in_this_method": false}, "notes_on_the_results": {"notes": ["Every transition is moved up by 0.92 eV, which makes the least direct gap 2.19 eV, as in HSE06. The band gap in HSE06 is 1.95 eV, and without phonons nothing is absorbed between the two.", "The transition across r²SCAN+rVV10's least direct gap, at the zone-boundary point k = (0, 0.5, 0.5), is forbidden or nearly so: its Kane energy 2|p|²/m is under 0.01 eV. The first transition at that point whose mean Kane energy is 1 eV or more lies 2.66 eV higher.", "Some polarisation reaches 1 per μm at 2.28 eV, and at 2.37 eV all of them do, a spread of 0.10 eV. The first polarisation lies along b and the last nearly perpendicular to the ab plane, 90° apart.", "Up to 9 eV, the mean ε₂, smoothed by 0.1 eV, has peaks of 3.8 at 4.0 eV, 5.0 at 5.1 eV and 6.4 at 8.1 eV.", "The mean index rises by 0.1270 from 656 to 486 nm, for an Abbe number of 11.4, which doesn't count, since the crystal absorbs at or near those wavelengths.", "Sunlight (AM1.5G) offers 15.8 mA/cm² above the band gap of 1.95 eV, of which a film 500 nm thick on a mirror, with no reflection at its front, absorbs 9.2 by direct transitions. With only the radiative loss of a perfect absorber with that gap, a film's efficiency would be 13.9%.", "The remaining notes are on the crystal's structure and ground state.", "The magnetic order is undecided, since the states that were compared may fill their orbitals differently."]}, "run_times": {"this_property": ["HSE06 single point with band energies, 2 runs (8 atoms, 45 k-points, bands at 9 k-points, spin-polarised): 4.0 to 4.8 min each on 16 vCPUs (Intel Xeon).", "PBEsol+U single point, 3 runs (8 atoms, 12 k-points, spin-polarised): 9 to 43 s each on 4 vCPUs (Intel Xeon), summing to 74 s.", "PBEsol+U search for the lowest filling of the orbitals (8 atoms, 12 k-points, spin-polarised, light settings): 42 s on 4 vCPUs (Intel Xeon).", "r²SCAN+rVV10 single point with independent-particle optics, 2 runs (8 atoms, 168 k-points, spin-polarised): 2.6 min (1 k-point for the optics, 31 empty bands) and 6.3 min (59 empty bands, k·p interpolation between the k-points) on 16 vCPUs.", "Together these used 4.8 vCPU-hours."]}}